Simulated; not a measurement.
{"formula": "SrZrF6", "space_group": "Cmme", "property": "Seebeck coefficient against doping and temperature", "of": {"carriers": "electrons"}, "method": {"name": "Boltzmann equation at a constant relaxation time, on r²SCAN's bands with spin–orbit coupling", "program": "The DFT code and BoltzTraP2 26.3.1", "known_error": "In our only tests with gaps over 1 eV in r²SCAN, on three oxides and TiCoSb, whose gaps reach 2.2 eV, it fell short of all 14 measured coefficients, typically by a third."}, "notes": ["BoltzTraP2 interpolated the bands from 84 k-points that symmetry leaves distinct, and misses further points near the edges by about 1 meV.", "Each mass is that of one parabolic band with as many electrons and the same conductivity or Seebeck coefficient.", "The values without an axis are for grains of all orientations side by side.", "While one sign of carrier conducts, the coefficient depends on how the relaxation time changes with energy, and not on its length. The second set of values has scattering in proportion to the density of states, which in doped crystals missed measurements by more, nearly always falling short, and sometimes had the wrong sign.", "Doping only moves the Fermi level in the static crystal's bands, which is crude at 10²¹ per cm³. Phonon drag and polarons are left out, and whether the crystal can be so doped or so heated isn't calculated.", "The remaining notes are on the crystal's structure and ground state.", "The gap of a halide in r²SCAN is typically 25 to 35% too narrow, by our tests."], "caution": "Some of these results are doubtful; see the notes after them.", "structure": {"cell": {"a": 7.55, "b": 10.946, "c": 5.332}, "sites": [["Sr", "4g", 0, 0.25, 0.4531], ["Zr", "4a", 0.25, 0, 0], ["F", "8m", 0, 0.0764, 0.1543], ["F", "16o", 0.1888, 0.1281, 0.7385]], "relaxed_in": "r²SCAN", "starting_structure": "a calculated one from the Materials Project"}, "values": {"net_doping_per_cm3": [1e+18, 1e+19, 1e+20, 1e+21], "seebeck_coefficient_microvolt_per_K": {"300 K": [-768, -569, -371, -173], "600 K": [-812, -614, -415, -215], "900 K": [-836, -637, -439, -239]}, "seebeck_coefficient_with_scattering_by_density_of_states_microvolt_per_K": {"300 K": [-734, -536, -339, -150], "600 K": [-802, -604, -406, -210], "900 K": [-838, -639, -441, -244]}, "seebeck_coefficient_by_axis_microvolt_per_K": {"a": {"300 K": [-786, -587, -389, -190], "600 K": [-822, -624, -425, -224], "900 K": [-839, -640, -442, -241]}, "b": {"300 K": [-751, -553, -354, -154], "600 K": [-797, -599, -400, -201], "900 K": [-828, -629, -431, -232]}, "c": {"300 K": [-752, -554, -357, -168], "600 K": [-820, -622, -423, -226], "900 K": [-849, -651, -452, -254]}}, "conductivity_over_relaxation_time_1e18_per_ohm_m_s": {"300 K": [0.0028, 0.028, 0.28, 2.7], "600 K": [0.0021, 0.021, 0.21, 1.9], "900 K": [0.0016, 0.016, 0.16, 1.5]}, "conductivity_over_relaxation_time_by_axis_1e18_per_ohm_m_s": {"a": {"300 K": [0.004, 0.04, 0.4, 4.0], "600 K": [0.0033, 0.033, 0.33, 3.2], "900 K": [0.0027, 0.026, 0.26, 2.5]}, "b": {"300 K": [0.0037, 0.037, 0.37, 3.3], "600 K": [0.0024, 0.024, 0.24, 2.2], "900 K": [0.0018, 0.018, 0.18, 1.6]}, "c": {"300 K": [0.00071, 0.0071, 0.07, 0.62], "600 K": [0.00052, 0.0052, 0.051, 0.49], "900 K": [0.00043, 0.0043, 0.042, 0.41]}}, "fermi_level_above_the_conduction_band_bottom_eV": {"300 K": [-0.17, -0.11, -0.05, 0.02], "600 K": [-0.4, -0.28, -0.16, -0.03], "900 K": [-0.63, -0.46, -0.28, -0.09]}, "conductivity_mass_in_electron_masses": {"300 K": [10, 10, 10, 11], "600 K": [14, 14, 14, 15], "900 K": [17, 17, 18, 18]}, "seebeck_mass_in_electron_masses": {"300 K": [8.4, 8.4, 8.3, 7.6], "600 K": [5.9, 5.9, 5.9, 5.5], "900 K": [4.7, 4.7, 4.7, 4.4]}, "highest_power_factor_over_relaxation_time_1e10_W_per_m_K2_s": {"300 K": 8.0, "600 K": 9.0, "900 K": 8.7}, "doping_at_that_power_factor_per_cm3": {"300 K": 9e+20, "600 K": 1e+21, "900 K": 1e+21}, "seebeck_coefficient_at_that_power_factor_microvolt_per_K": {"300 K": -183, "600 K": -215, "900 K": -239}, "gap_of_these_bands_eV": 7.18}, "ground_state": {"method": "r²SCAN", "program": "dft", "energy_above_hull_meV_per_atom": 0, "magnetic_order": "none"}, "notes_on_the_results": {"notes": ["The electrons are so heavy that they may hop rather than move in bands, which the calculation assumes.", "The bands have a gap of 7.18 eV, against a gap of 7.19 eV without spin–orbit coupling.", "Within 0.3 eV of their bottom, the conduction bands have minima at the zone-boundary point k = (0, 1, 0) (one valley). Here k is in the reciprocal axes of the conventional cell. Valleys with a barrier of under 15 meV between them count as one.", "The highest power factor is sought among the dopings of 10¹⁷ to 10²¹ per cm³ that give the coefficient the carriers' own sign, and leave the Fermi level within 0.5 eV of the gap. At 600 and 900 K it is still rising at one of those limits."]}, "run_times": {"this_property": ["r²SCAN+SOC single point with band energies, 2 runs (16 atoms, 54 k-points): 23 s (bands at 42 k-points) and 23 s (bands at 66 k-points) on 16 vCPUs (Intel Xeon).", "BoltzTraP2, band interpolation and Boltzmann transport (16 atoms, 21 bands, 84 irreducible k-points): 4 s on 4 vCPUs (AMD EPYC).", "BoltzTraP2, band interpolation and search for valleys (16 atoms, 21 bands, 84 irreducible k-points): 2 s on 4 vCPUs (AMD EPYC).", "Together these used 13 vCPU-minutes."]}}